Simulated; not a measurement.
{"formula": "La5Ru19P12", "space_group": "P-62m", "property": "surface energy and work function", "of": {"face": "(2 1 -3 0)", "terminations": ["RuP, with LaRuP at 0.29 Å beneath it as cut", "LaRu, with LaP at 0.16 Å beneath it as cut"]}, "method": {"name": "r²SCAN on a slab", "program": "dft", "known_error": "In our r²SCAN tests, work functions were 0.2 eV too low on average and up to 0.7 (37 faces of 16 crystals), and five elements' mean surface energies within 21% of measurement; compounds' are untested."}, "notes": ["The surface stress is rough: in our test on one face of a metal, it went from 0.8 to 1.9 N/m with the mesh and the thickness.", "The slab's two sides differ, so its energy and stress are their means, and any pair of numbers is in the order of the terminations.", "The slab is bare and stoichiometric. A learned potential (PET-OMat) chose its cut and starting positions, from which r²SCAN relaxed it, with its middle held. A reconstruction may have been missed, and no other thickness was tried."], "values": {"mean_surface_energy_J_per_m2": 1.87, "work_function_eV": [4.19, 3.16], "mean_tensile_surface_stress_averaged_over_directions_N_per_m": 1.1, "outer_atoms_move_out_from_slab_middle_A": [{"P": -0.18, "Ru": -0.06}, {"Ru": -0.22, "La": -0.07}]}, "structure": {"cell": {"a": 12.625, "c": 4.026}, "sites": [["La", "2c", "1/3", "2/3", 0], ["La", "3g", 0.1832, 0, 0.5], ["Ru", "1a", 0, 0, 0], ["Ru", "3f", 0.5554, 0, 0], ["Ru", "3g", 0.7138, 0, 0.5], ["Ru", "6j", 0.1848, 0.8057, 0], ["Ru", "6k", 0.1237, 0.4919, 0.5], ["P", "3f", 0.3774, 0, 0], ["P", "3f", 0.81, 0, 0], ["P", "6k", 0.1708, 0.6965, 0.5]], "relaxed_in": "r²SCAN", "starting_structure": "a calculated one from the Materials Project", "slab": {"atoms": 108, "thickness_A": 12.4, "surface_cell": {"a": 4.03, "b": 33.4, "gamma": 90.0}}}, "ground_state": {"method": "r²SCAN", "program": "dft", "energy_above_hull_meV_per_atom": 4, "magnetic_order": "none"}, "notes_on_the_results": {"notes": ["The cut breaks 16.4 La–Ru (3.07 to 3.40 Å), 15.6 Ru–P (2.27 to 2.83 Å), 12.6 Ru–Ru (2.71 to 2.90 Å), 10.4 La–P (3.03 to 3.17 Å) and 1.5 La–La (4.01 Å) bonds per nm², for the two new faces together.", "Another cut of this face gives 1.92 J/m², as the mean of its two sides."]}, "run_times": {"this_property": ["The learned potential PET-OMat, first guess at the structure, which DFT may not use (36 atoms): 17 s on 4 vCPUs (Intel Xeon).", "The learned potential PET-OMat, screening and relaxations of candidate slabs, 4 runs: from 73 s (at most 112 atoms, 1 face) to 4.2 min (at most 112 atoms, 6 faces) on 16 vCPUs (AMD EPYC), summing to 9.6 min.", "r²SCAN relaxation in a fixed cell (36 atoms, 27 k-points, cell with vacuum, 7 steps): 49 s on 16 vCPUs (AMD EPYC).", "r²SCAN single point, 10 runs: from 76 s (36 atoms, 70 k-points, cell with vacuum) to 11 min (108 atoms, 28 k-points, cell with vacuum) on 16 vCPUs (Intel Xeon), summing to 45 min.", "r²SCAN relaxation in a fixed cell, 5 runs (cell with vacuum): from 3.0 min (72 atoms, 18 k-points, 7 steps) to 29 min (108 atoms, 18 k-points, 8 steps) on 16 vCPUs (Intel Xeon), summing to 65 min.", "Together these used 32 vCPU-hours.", "These runs were for 6 cuts of its faces together."]}}